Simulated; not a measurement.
{"formula": "CoNi6Sb", "space_group": "P4/mmm", "property": "band gap", "method": {"name": "HSE06, without phonons or spin–orbit coupling", "program": "dft", "known_error": "In our tests HSE06 closed several narrow gaps, of up to 0.3 eV, and an optical one of 0.75 eV. A zero can also be false where the real crystal has a lower symmetry."}, "notes": ["The run keeps the crystal's symmetry, so it could miss a gap that needs orbitals or charges to order.", "The remaining notes are on the crystal's structure and ground state.", "r²SCAN puts the magnetic metals Cr, Fe and Co too low in energy beside many of their compounds, so one that has been made can seem unstable, most of all where that element is among its competing phases.", "r²SCAN can give a metal moments that are too large, or that the real one lacks, and can choose the wrong order."], "structure": {"cell": {"a": 3.601, "c": 7.176}, "sites": [["Co", "1a", 0, 0, 0], ["Ni", "1c", 0.5, 0.5, 0], ["Ni", "1d", 0.5, 0.5, 0.5], ["Ni", "4i", 0, 0.5, 0.2347], ["Sb", "1b", 0, 0, 0.5]], "relaxed_in": "r²SCAN", "starting_structure": "a calculated one from the Alexandria database"}, "values": {"band_gap_eV": 0.0}, "ground_state": {"method": "r²SCAN", "program": "dft", "energy_above_hull_meV_per_atom": 54, "band_gap_eV": 0.0, "band_gap_with_spin_orbit_eV": 0.0, "magnetic_order": "antiferromagnetic"}, "run_times": {"this_property": ["HSE06 single point with band energies (16 atoms, 98 k-points, bands at 11 k-points, spin-polarised): 17 min on 16 vCPUs (AMD EPYC).", "HSE06 single point (16 atoms, 98 k-points, spin-polarised): 8.2 min on 16 vCPUs (AMD EPYC).", "Together these used 6.7 vCPU-hours."]}}